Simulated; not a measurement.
{"formula": "Mn6NiPdN2", "space_group": "P4/mmm", "property": "magnetic ground state among collinear orders", "method": {"name": "r²SCAN", "program": "dft", "known_error": "On metals of V to Ni other than oxides and halides in our tests, it told rightly whether a magnet has a net moment or is an antiferromagnet in 82 of 96, made strong magnets' net moments 14% too large on average, and gave moments to 13 of 22 that have no magnetic order. Its competing phases and elements may have used any of our builds. Put on one zero, their energies agreed within 0.13 meV per atom in nine of ten, but about one magnetic run in fifty ended in another state."}, "notes": ["The moments are spins alone, and a site's is that within a sphere whose radius is about 0.4 of its atom's shortest bond.", "A label such as Mn1 counts that element's sites, in the structure's order.", "Moments that are too large can reverse the polarisation's sign, as they do in iron.", "In our tests r²SCAN made most magnetic metals' net moments too large, a few by over half. A weak moment can be several times too large, and even a large one may not be real.", "r²SCAN's large moments on Mn made several metals' volumes over 5% too large in our tests."], "caution": "Some of these results are doubtful; see the notes after them.", "values": {"magnetic_order": "ferrimagnetic", "kind_of_order_is_decided_in_this_method": true, "net_moment_μB_per_formula_unit": 0.28, "magnetisation_T": 0.027, "site_moments_μB": {"Mn1": -2.87, "Mn2": 3.14, "Mn3": [3.23, -3.18], "Ni": -0.36, "Pd": 0.15}, "spin_polarisation_at_fermi_level_percent": -2, "list_of_orders": [{"order": "the ground state's order (spins opposed in half of the Mn1–Mn3 pairs at 2.72 Å, all of the Mn3–Mn3 pairs at 2.79 Å, none of the bridged Mn3–Mn3 pairs at 3.94 Å and all of the Mn1–Mn2 pairs at 3.96 Å)", "energy_meV_per_magnetic_atom": -52}, {"order": "spins opposed in half of the Mn1–Mn3 pairs at 2.72 Å, all of the Mn3–Mn3 pairs at 2.79 Å, none of the bridged Mn3–Mn3 pairs at 3.94 Å and none of the Mn1–Mn2 pairs at 3.96 Å", "energy_meV_per_magnetic_atom": -45}, {"order": "spins opposed in all of the Mn1–Mn3 pairs at 2.72 Å, none of the Mn3–Mn3 pairs at 2.79 Å, none of the bridged Mn3–Mn3 pairs at 3.94 Å and none of the Mn1–Mn2 pairs at 3.96 Å", "energy_meV_per_magnetic_atom": -43}, {"order": "parallel spins", "energy_meV_per_magnetic_atom": 0}, {"order": "spins opposed in half of the Mn1–Mn3 pairs at 2.72 Å, half of the Mn3–Mn3 pairs at 2.79 Å, all of the bridged Mn3–Mn3 pairs at 3.94 Å and all of the Mn1–Mn2 pairs at 3.96 Å", "energy_meV_per_magnetic_atom": 35}]}, "structure": {"cell": {"a": 3.95, "c": 7.777}, "sites": [["Mn", "1a", 0, 0, 0], ["Mn", "1b", 0, 0, 0.5], ["Mn", "4i", 0, 0.5, 0.2405], ["Ni", "1c", 0.5, 0.5, 0], ["Pd", "1d", 0.5, 0.5, 0.5], ["N", "2g", 0, 0, 0.2488]], "relaxed_in": "r²SCAN", "starting_structure": "a calculated one, made by putting other elements into a structure from the Materials Project or the Crystallography Open Database and relaxing it with the learned potential PET-OMat"}, "ground_state": {"method": "r²SCAN", "program": "dft", "energy_above_hull_meV_per_atom": 27}, "notes_on_the_results": {"notes": ["By their coarse meshes of k-points, the list's energies can be several meV off.", "The polarisation is averaged over about 0.1 eV, and is negative since it favours the minority spin.", "Spins are opposed in half of the Mn1–Mn3 pairs at 2.72 Å and in all of the Mn3–Mn3 pairs at 2.79 Å. The pairs that N bridges at over 140° are Mn–N–Mn at 3.89 Å (180°), all opposed; and Mn–N–Mn at 3.95 Å (176°), all parallel.", "This is the lowest state found from 21 collinear starts. The list's distances and energies, per Mn, are from rougher runs with fewer k-points, on the structure relaxed from parallel spins. With the two compared states relaxed and with the full k-points, this state lies 64 meV per Mn below parallel spins. The list leaves out further states, from −39 up.", "In its magnetic order, a distortion shifts atoms by up to 0.05 Å, which is averaged out in the structure that is given."]}}